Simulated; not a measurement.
{"formula": "Sn0.938Mn0.062S", "space_group": "Pnma", "property": "random alloy", "of": {"alloy": "Sn1-xMnxS", "x": 0.062}, "method": {"name": "r²SCAN+rVV10 on a special quasirandom cell of 64 atoms, at 0 K and without the entropy of mixing; the gap is HSE06's without spin–orbit coupling, from that cell's highest filled level to its lowest empty one", "program": "The DFT code, and icet 4.0 for the arrangement", "known_error": "In our tests on eight chalcogenides of divalent manganese, HSE06 missed the measured gap by 0.3 eV on average, and was about 1 eV too narrow in the one oxide."}, "notes": ["The gap is that of one small arrangement, whose outermost levels may lie on a few atoms, so it can differ in a larger cell.", "In our tests two codes' mixing energies differed by up to 1.3 meV per atom, which here would be 0.04 eV in the interaction parameter.", "The cell's spins were started in the antiferromagnetic order that was found for MnS. No other start was tried, so a lower state may exist, and a real alloy's spins may be disordered. The mixing energy is taken from each end member's own lowest state, which for SnS has no moments.", "Without a U, r²SCAN's gap in a compound with moments on an open d shell can be several times too narrow, or missing.", "r²SCAN+rVV10 can choose the wrong magnetic order for an end member, or give one to a crystal that really has none.", "The cell holds only 2 Mn atoms, so it is a rough stand-in for a random alloy.", "The distances are means over each shared site's 3 nearest atoms."], "structure": {"cell": {"a": 11.222, "b": 3.946, "c": 4.397}, "sites": [[{"Sn": 0.938, "Mn": 0.062}, "4c", 0.1213, 0.25, 0.1283], ["S", "4c", 0.3504, 0.25, 0.0158]], "relaxed_in": "r²SCAN+rVV10", "starting_structure": "one between the relaxed SnS and MnS, both begun in the structure of SnS, which is a measured one from the Crystallography Open Database"}, "values": {"band_gap_eV": 1.25, "mixing_energy_meV_per_atom": 27.7, "interaction_parameter_eV_per_shared_site": 0.946, "formation_energy_eV_per_atom": -0.53, "net_spin_moment_μB_per_atom": 0.0, "mean_sizes_of_spin_moments_in_atomic_spheres_μB": {"Mn": 4.19}, "density_g_per_cm3": 5.01, "volume_Å3_per_atom": 24.34, "volume_above_vegards_law_percent": 1.2, "mean_nearest_neighbour_distances_Å": {"Sn–S": 2.64, "Mn–S": 2.4}}, "ground_state": {"method": "r²SCAN+rVV10", "program": "dft", "energy_above_hull_meV_per_atom": 28}, "notes_on_the_results": {"notes": ["MnS relaxes far from this structure, into space group Fm-3m, and the mixing energy and Vegard's law are taken from that form.", "The structure is the supercell's average, in SnS's symmetry, and the atoms lie up to 0.42 Å from its sites. A learned potential took the relaxation's first steps, and DFT finished it.", "The formation energy is relative to grey Sn, antiferromagnetic δ-Mn (lower in r²SCAN+rVV10 than its usual form) and orthorhombic S₈.", "The MnS on the hull lies 13 meV per atom below its usual form, which is in space group Fm-3m (COD 9008675)."]}, "run_times": {"this_property": ["r²SCAN+rVV10 single point, 2 runs (8 atoms): 5 s (32 k-points) and 6 s (50 k-points, spin-polarised) on 4 vCPUs.", "r²SCAN+rVV10 relaxation, 2 runs (8 atoms, 9 steps): 12 s (50 k-points) and 20 s (210 k-points) on 4 vCPUs.", "r²SCAN+rVV10 single point with band energies, 4 runs (8 atoms, 50 k-points): from 5 s (bands at 25 k-points) to 9 s (bands at 91 k-points) on 4 vCPUs (AMD EPYC), summing to 25 s.", "r²SCAN+rVV10+SOC single point with band energies (8 atoms, 32 k-points, bands at 15 k-points): 31 s on 4 vCPUs (AMD EPYC 7R43).", "The learned potential PET-OMat, first guess at the structure, which DFT may not use (8 atoms): 9 s on 4 vCPUs (AMD EPYC).", "r²SCAN+rVV10 single point, 13 runs (spin-polarised): from 9 s (8 atoms, 80 k-points) to 19 s (8 atoms, 168 k-points, light settings) on 4 vCPUs (AMD EPYC), summing to 2.9 min.", "r²SCAN+rVV10 single point, 12 runs (spin-polarised): from 6 s (8 atoms, 240 k-points, light settings) to 2.5 min (64 atoms, 36 k-points) on 16 vCPUs (AMD EPYC), summing to 4.0 min.", "r²SCAN+rVV10 relaxation, 8 runs (spin-polarised): from 7 s (8 atoms, 120 k-points, 2 steps) to 3.5 min (64 atoms, 18 k-points, 6 steps) on 16 vCPUs (AMD EPYC), summing to 4.9 min.", "r²SCAN+rVV10 single point with band energies, 6 runs (spin-polarised): from 10 s (4 atoms, 500 k-points, bands at 233 k-points) to 7.8 min (64 atoms, 36 k-points, bands at 62 k-points) on 16 vCPUs (AMD EPYC), summing to 25 min.", "r²SCAN+rVV10 single point with band energies (4 atoms, 500 k-points, bands at 54 k-points, spin-polarised): 14 s on 4 vCPUs (AMD EPYC).", "The learned potential PET-OMat, relaxations of the shaken end members, with the choice of their supercell (64 atoms): 34 s on 4 vCPUs (AMD EPYC).", "icet and the learned potential PET-OMat, search for a special quasirandom structure, and its relaxation to start DFT from (64 atoms): 49 s on 4 vCPUs (AMD EPYC).", "HSE06 single point with band energies (64 atoms, 4 k-points, bands at 3 k-points, spin-polarised): 4.5 min on 32 vCPUs (AMD EPYC).", "PBEsol+U single point (64 atoms, 2 k-points, spin-polarised): 30 s on 4 vCPUs (AMD EPYC).", "HSE06 single point (64 atoms, 4 k-points, spin-polarised): 1.9 min on 32 vCPUs (AMD EPYC).", "Together these used 13 vCPU-hours.", "Of these, the runs added for a random alloy's supercell (methods run: r²SCAN+rVV10, a learned potential, HSE06, PBEsol+U) used 13 vCPU-hours.", "A calculation may also rest on runs that weren't added for it.", "Its runs, timed or not, include those on its pure end members."]}}